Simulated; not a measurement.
{"material": "amorphous Si₇₈C₂₂ at 2.225 g/cm³", "family": "covalent amorphous films", "design": {"base": "Si", "second": "C", "second_percent": 22, "third": null, "third_percent": 0, "fourth": null, "fourth_percent": 0, "packing": 92}, "nominal_atomic_percent": {"C": 22.0, "Si": 78.0}, "method": "One cell of this glass, which learned potentials quenched from the melt and DFT then relaxed. One cell's values scatter about the glass's. Springs hindered gas molecules from forming while it was hot, and where there is Si they also hinder any O from bonding to C or H. The density is an input. So fast a quench leaves far more dangling bonds than a real film has, and the composition may really crystallise or unmix. VASP then calculated the cells in r²SCAN+rVV10 at one k-point, without spin. A cell counts as relaxed if no force is over 0.15 eV/Å. A learned potential proposes how the ions follow a strain or a field, and directions in which it slides are pinned. That can leave one cell's modulus a fifth too high. The moduli are Voigt's averages, an upper bound. Neighbours are counted within 0.4 Å of the sum of their covalent radii but not across four-membered rings, and their means are over the atoms other than hydrogen. The mean bond length averages each kind of bond's median, and leaves out bonds to hydrogen. The formation energy is from the elements' crystals and molecules, whose runs had their own cutoff and k-meshes, with no correction. The electrons' responses are plain r²SCAN's. The spectrum is of independent electrons on a finer mesh, with the empty bands raised by HSE06's shift. The index is at 633 nm, from ε∞ in a finite field, with that spectrum's dispersion. A defect's absorption can pull a cell's index below √ε∞.", "check_against_measurements": {"summary": "Against measurements on deposited films, at their measured densities, this method's mean error, and its root-mean-square error in a change, were: Young's modulus 15% high and 31% (9 cases, and 4 with no value); index 31% high and 76% (10 cases, and 7 with no value); dielectric constant κ 4% low and 23% (13 cases, and 1 with no value). Over amorphous materials of all sorts, they were 1% high and 2% for 50 bond lengths, and 1% high and 13% for 53 coordination numbers. The index did no better than predicting no change. No formation energy or thermal conductivity was compared.", "properties": {"Young's modulus": {"bar": "missed, with an error in a change of 31%, against a bar of 22% and 143% for predicting no change", "least_change_taken_as_resolved": "37%"}, "dielectric constant κ": {"bar": "missed, with an error in a change of 23%, against a bar of 15% and 40% for predicting no change", "least_change_taken_as_resolved": "27%"}, "mean bond length": {"bar": "missed, with an error in a change of 2.7% among films, against a bar of 2% and 22% for predicting no change", "least_change_taken_as_resolved": "4%"}, "mean coordination number": {"bar": "missed, with an error in a change of 13% (15% among films), against a bar of 10% and 69% for predicting no change", "least_change_taken_as_resolved": "17%"}}, "failed": {"refractive index": "an error in a change of 76%, against a bar of 3.5% and 18% for predicting no change"}}, "atoms_in_the_cell": {"C": 22, "Si": 78}, "density_g_per_cm3": 2.225, "youngs_modulus_gpa": 124.334, "mean_coordination": 3.92, "mean_bond_length_angstrom": 2.198, "formation_energy_ev_per_atom": 0.298, "pressure_gpa": -5.102, "bulk_modulus_gpa": 66.766, "shear_modulus_gpa": 52.257, "hse06_gap_between_levels_at_gamma_ev": 0.518, "failures": ["It gave no response to a field. Its ε∞ was very uneven or far too large, as a level in the gap can make it, and is left out."], "structure_from_the_learned_potential": {"cubic_cell_side_angstrom": 12.236, "positions_angstrom": {"C": [[5.236, 6.294, 7.898], [4.215, 7.579, 0.808], [3.454, 9.003, 10.849], [6.674, 5.61, 0.738], [9.565, 3.205, 9.045], [5.236, 4.403, 10.537], [10.101, 11.914, 1.13], [5.188, 4.382, 5.771], [5.525, 6.795, 3.589], [9.635, 4.793, 1.018], [3.715, 3.675, 8.439], [7.73, 3.153, 11.437], [6.083, 7.538, 10.589], [7.753, 6.028, 5.777], [1.169, 7.148, 0.147], [2.355, 5.971, 6.951], [7.201, 4.258, 3.395], [8.461, 7.006, 2.808], [4.361, 4.639, 2.408], [7.078, 4.035, 8.287], [8.688, 5.989, 10.529], [3.231, 6.21, 10.166]], "Si": [[6.999, 1.102, 6.536], [7.89, 9.152, 5.76], [3.522, 0.573, 10.816], [1.297, 4.41, 6.411], [1.087, 10.669, 0.553], [1.391, 3.808, 11.562], [8.706, 8.202, 1.245], [3.227, 1.259, 0.897], [2.993, 10.659, 11.517], [1.958, 6.584, 8.785], [7.217, 7.307, 4.292], [11.233, 4.707, 6.322], [3.685, 7.246, 3.913], [0.898, 1.92, 0.768], [4.818, 3.009, 1.53], [1.109, 5.45, 1.054], [11.497, 10.565, 8.592], [9.844, 6.274, 12.069], [1.762, 9.77, 6.039], [3.309, 8.693, 2.119], [10.312, 6.797, 3.379], [10.974, 8.649, 9.81], [11.718, 12.227, 0.12], [6.492, 5.26, 6.947], [5.476, 11.84, 7.592], [3.159, 11.119, 1.606], [3.097, 1.667, 5.553], [10.008, 1.902, 10.312], [8.32, 4.5, 4.842], [5.483, 4.962, 3.959], [0.283, 5.188, 9.877], [7.249, 9.755, 12.081], [2.383, 2.611, 7.639], [1.094, 8.538, 1.397], [7.338, 6.713, 11.643], [7.246, 8.839, 9.757], [8.187, 11.953, 0.61], [6.398, 9.67, 7.604], [3.283, 11.62, 6.308], [3.983, 5.044, 7.164], [6.167, 3.982, 12.075], [2.887, 7.354, 11.628], [5.349, 2.489, 5.373], [5.629, 0.901, 9.673], [8.217, 4.243, 9.886], [9.976, 10.272, 2.256], [11.977, 2.747, 2.734], [6.41, 2.513, 3.179], [2.873, 7.626, 6.058], [7.739, 1.269, 10.988], [2.948, 8.861, 9.04], [11.618, 8.75, 2.92], [5.188, 6.253, 1.73], [9.411, 3.08, 0.155], [11.925, 7.013, 11.207], [5.482, 3.235, 9.079], [11.764, 9.299, 5.208], [5.097, 8.642, 11.735], [11.72, 0.29, 10.023], [8.348, 2.806, 7.598], [8.891, 7.236, 6.753], [9.628, 10.528, 4.727], [5.086, 6.189, 9.759], [8.026, 5.315, 2.01], [9.716, 2.884, 5.626], [2.646, 5.126, 2.943], [4.661, 8.077, 7.508], [9.067, 7.4, 9.217], [10.868, 4.373, 8.521], [1.73, 0.805, 9.185], [1.672, 10.731, 8.268], [9.946, 1.479, 1.933], [3.361, 4.335, 10.266], [11.209, 4.939, 2.102], [7.9, 0.783, 2.828], [8.745, 0.53, 4.997], [10.91, 7.021, 5.65], [1.645, 3.319, 4.289]]}}, "structure_relaxed_by_dft": {"cubic_cell_side_angstrom": 12.236, "positions_angstrom": {"C": [[5.243, 6.297, 7.92], [4.198, 7.576, 0.819], [3.44, 9.003, 10.858], [6.655, 5.617, 0.728], [9.574, 3.16, 9.046], [5.231, 4.398, 10.543], [10.111, 11.905, 1.123], [5.207, 4.412, 5.789], [5.499, 6.825, 3.601], [9.628, 4.79, 1.015], [3.719, 3.659, 8.445], [7.724, 3.154, 11.452], [6.077, 7.548, 10.599], [7.764, 6.057, 5.793], [1.145, 7.14, 0.154], [2.349, 5.967, 6.954], [7.218, 4.295, 3.399], [8.424, 7.034, 2.79], [4.373, 4.649, 2.424], [7.085, 4.026, 8.294], [8.675, 5.987, 10.514], [3.224, 6.205, 10.189]], "Si": [[7.005, 1.086, 6.56], [7.908, 9.155, 5.764], [3.521, 0.558, 10.789], [1.296, 4.385, 6.425], [1.099, 10.683, 0.62], [1.405, 3.822, 11.585], [8.697, 8.207, 1.228], [3.237, 1.276, 0.872], [2.978, 10.659, 11.554], [1.963, 6.59, 8.796], [7.195, 7.339, 4.3], [11.227, 4.635, 6.31], [3.651, 7.268, 3.92], [0.886, 1.913, 0.74], [4.824, 3.01, 1.556], [1.1, 5.46, 1.085], [11.416, 10.536, 8.703], [9.819, 6.267, 12.062], [1.757, 9.881, 6.113], [3.275, 8.695, 2.12], [10.199, 6.601, 3.495], [10.858, 8.717, 10.001], [11.732, 12.196, 0.108], [6.519, 5.279, 6.953], [5.399, 11.844, 7.478], [3.192, 11.113, 1.642], [3.144, 1.65, 5.517], [9.996, 1.871, 10.348], [8.554, 4.71, 4.679], [5.514, 4.989, 3.985], [0.288, 5.181, 9.894], [7.25, 9.79, 12.064], [2.413, 2.566, 7.61], [1.063, 8.537, 1.412], [7.318, 6.688, 11.624], [7.205, 8.854, 9.729], [8.192, 11.978, 0.632], [6.358, 9.681, 7.569], [3.648, 11.521, 5.636], [3.996, 5.053, 7.181], [6.158, 3.982, 12.084], [2.876, 7.356, 11.648], [5.366, 2.522, 5.385], [5.624, 0.911, 9.618], [8.219, 4.233, 9.884], [9.998, 10.253, 2.251], [12.001, 2.742, 2.72], [6.436, 2.552, 3.203], [2.831, 7.659, 6.057], [7.707, 1.263, 11.004], [2.932, 8.861, 9.05], [11.577, 8.676, 2.937], [5.186, 6.267, 1.741], [9.404, 3.075, 0.172], [11.907, 7.016, 11.22], [5.485, 3.24, 9.076], [11.822, 9.329, 5.18], [5.091, 8.646, 11.751], [11.722, 0.29, 10.015], [8.333, 2.768, 7.615], [8.929, 7.25, 6.756], [9.644, 10.528, 4.718], [5.081, 6.191, 9.776], [7.997, 5.323, 2.007], [9.617, 2.89, 5.633], [2.646, 5.146, 2.935], [4.635, 8.067, 7.505], [9.032, 7.425, 9.22], [10.924, 4.271, 8.521], [1.751, 0.751, 9.131], [1.539, 10.656, 8.368], [9.955, 1.469, 1.948], [3.363, 4.335, 10.269], [11.204, 4.925, 2.111], [7.9, 0.819, 2.838], [8.767, 0.543, 5.021], [10.98, 7.018, 5.671], [1.681, 3.318, 4.268]]}}, "run_times": ["melt and quenches on learned NEPs in LAMMPS, and an anneal on PET-MAD-S 1.6, 6 runs (100 atoms): 4,617 to 9,111 s each on 4 vCPUs (AMD EPYC).", "r²SCAN+rVV10 relaxation in VASP, 6 runs (100 atoms): 355 to 2,407 s each on 16 vCPUs (AMD EPYC, Intel Xeon).", "r²SCAN response to a field in VASP, 2 runs (100 atoms): 1,469 to 3,451 s each on 16 vCPUs (AMD EPYC).", "r²SCAN+rVV10 force constants in VASP, 2 runs (100 atoms): 577 to 925 s each on 16 vCPUs (AMD EPYC, Intel Xeon).", "r²SCAN+rVV10 elastic constants in VASP, 6 runs (100 atoms): 899 to 2,067 s each on 16 vCPUs (AMD EPYC, Intel Xeon).", "HSE06 levels in VASP, 4 runs (100 atoms): 111 to 392 s each on 16 vCPUs (AMD EPYC, Intel Xeon).", "r²SCAN optical spectrum in VASP, 4 runs (100 atoms): 552 to 869 s each on 16 vCPUs (AMD EPYC, Intel Xeon).", "r²SCAN response to a field in VASP, with no result, 2 runs: 86 to 92 s each on 16 vCPUs (AMD EPYC)."]}